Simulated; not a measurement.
{"formula": "Sr2RhP", "space_group": "R3m", "property": "one free layer's structure and bands, and the energy to peel it off the crystal", "method": {"name": "r²SCAN+rVV10", "program": "dft", "known_error": "Layers with moments or a Hubbard U are all but untested against measurement, and in our tests of r²SCAN+rVV10 on others its exfoliation energies lay within the wide scatter of measurements for three crystals and 35% under the one measurement for a fourth, and of gapless layers only graphene has been compared, whose work function it put 0.3 eV too low."}, "notes": ["Energies are for each Å² that the layer has in the crystal.", "The layer's values leave out spin–orbit coupling.", "r²SCAN can give a metal moments that the real one lacks, so the layer's may be false, and so may the bands that it has with them.", "The layer was relaxed with about 14 Å of vacuum between its images, keeping its symmetry, and wasn't tested for distortions or unstable vibrations. Its cell is converged to about 0.3% by its stress, with any steps made between relaxations in fixed cells.", "The space group and the ground state are the bulk crystal's, as are the sizes of the errors in the later notes, though their warnings about the method hold for the layer too."], "caution": "Some of these results are doubtful; see the notes after them.", "values": {"exfoliation_energy_meV_per_Å2": 51.4, "exfoliation_energy_meV_per_atom": 192, "layer_band_gap_eV": 0.0, "layer_states_at_fermi_level_per_eV_per_atom": 0.45, "layer_work_function_eV": 3.09, "layer_magnetic_order": "ferromagnetic", "layer_net_moment_μB_per_formula_unit": 0.5, "layer_thickness_between_outermost_nuclei_Å": 3.79, "layer_strain_when_freed_percent": 1.7, "layer_spacing_in_the_crystal_Å": 8.09, "shortest_contact_between_layers_Å": 4.72}, "structure": {"free_layer": {"layer_group_in_its_standard_setting": "p-6m2", "cell": {"a": 4.222, "b": 4.222, "gamma": 120.0}, "columns": ["element", "x", "y", "height_Å"], "atoms": [["Sr", 0.0, 0.0, -1.894], ["Sr", 0.0, 0.0, 1.894], ["Rh", 0.3333, 0.6667, 0.0], ["P", 0.6667, 0.3333, 0.0]], "relaxed_in": "r²SCAN+rVV10"}, "bulk_crystal": {"cell": {"a": 4.15, "c": 24.259}, "sites": [["Sr", "3a", 0, 0, 0], ["Sr", "3a", 0, 0, 0.1658], ["Rh", "3a", 0, 0, 0.4161], ["P", "3a", 0, 0, 0.7498]], "relaxed_in": "r²SCAN+rVV10", "starting_structure": "a calculated one from the Alexandria database"}}, "ground_state": {"method": "r²SCAN+rVV10", "program": "dft", "energy_above_hull_meV_per_atom": 72, "magnetic_order": "none"}, "notes_on_the_results": {"notes": ["Those differ slightly, which adds to the error of any difference between the runs, and can by itself fail a check.", "Unlike the crystal, the free layer has moments, from a start with parallel spins, which alone was tried.", "The shortest contact between the crystal's layers is Sr–Sr, which may be partly a chemical bond, unlike those in the van der Waals crystals of our tests."]}, "run_times": {"this_property": ["r²SCAN+rVV10 single point (4 atoms, 1,764 k-points): 46 s on 4 vCPUs (AMD EPYC).", "r²SCAN+rVV10 single point (4 atoms, 1,764 k-points): 24 s on 16 vCPUs (AMD EPYC).", "r²SCAN+rVV10 single point, 4 runs (4 atoms, cell with vacuum): from 20 s (196 k-points) to 4.1 min (196 k-points, spin-polarised) on 4 vCPUs (AMD EPYC), summing to 6.8 min.", "r²SCAN+rVV10 relaxation in a fixed cell, 3 runs (4 atoms, 196 k-points, spin-polarised, cell with vacuum, 4 steps): 46 s to 2.0 min each on 16 vCPUs (AMD EPYC), summing to 3.8 min.", "r²SCAN+rVV10 single point with band energies, 2 runs (4 atoms, 169 k-points, bands at 96 k-points, spin-polarised, cell with vacuum): 28 to 32 s each on 16 vCPUs (AMD EPYC).", "Together these used 1.9 vCPU-hours."]}}